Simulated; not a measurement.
{"formula": "Sc5NiRh4", "space_group": "P4/mmm", "property": "electric field gradients and quadrupole couplings", "method": {"name": "r²SCAN", "program": "our DFT code", "known_error": "In our tests on 74 crystals, 83 quadrupole couplings of various elements lay typically 10% from the measured ones, and within 25% four times in five, though small ones can be far off."}, "notes": ["The gradients are for atoms at rest. Vzz is the tensor's principal value of largest size. A coupling is the size of eQVzz/h, for the isotope's tabulated quadrupole moment Q (Stone, IAEA, INDC(NDS)-0833, 2021). A site's number counts its element's sites in the structure's order.", "The gradient at Ni is less sure than the known error says. In our repeats of gradients over 0.3 × 10²¹ V/m² that passed our other checks, our DFT code's and VASP's sizes differed by over a quarter at 17 of 48 sites of Ni and 12 of 44 of Ir, against 4% of all others."], "caution": "Some of these results are doubtful; see the notes after them.", "structure": {"cell": {"a": 3.192, "c": 16.054}, "sites": [["Sc", "1a", 0, 0, 0], ["Sc", "2g", 0, 0, 0.2018], ["Sc", "2g", 0, 0, 0.4034], ["Ni", "1d", 0.5, 0.5, 0.5], ["Rh", "2h", 0.5, 0.5, 0.101], ["Rh", "2h", 0.5, 0.5, 0.303]], "relaxed_in": "r²SCAN", "starting_structure": "a calculated one from the Open Quantum Materials Database"}, "values": {"sites": {"Sc1": {"Vzz_1e21_V_per_m2": -0.43, "asymmetry": 0.0, "Vzz_axis": "along c", "isotope": "45Sc", "quadrupole_coupling_size_MHz": 2.26, "highest_NQR_line_MHz": 0.485}, "Sc2": {"Vzz_1e21_V_per_m2": -0.42, "asymmetry": 0.0, "Vzz_axis": "along c", "isotope": "45Sc", "quadrupole_coupling_size_MHz": 2.23, "highest_NQR_line_MHz": 0.479}, "Sc3": {"Vzz_1e21_V_per_m2": 0.25, "asymmetry": 0.0, "Vzz_axis": "along c", "isotope": "45Sc", "quadrupole_coupling_size_MHz": 1.31, "highest_NQR_line_MHz": 0.281}, "Ni": {"Vzz_1e21_V_per_m2": 1.11, "asymmetry": 0.0, "isotope": "61Ni", "quadrupole_coupling_size_MHz": 4.35, "highest_NQR_line_MHz": 2.17}, "Rh1": {"Vzz_1e21_V_per_m2": 1.5, "asymmetry": 0.0}, "Rh2": {"Vzz_1e21_V_per_m2": 1.0, "asymmetry": 0.0}}}, "ground_state": {"method": "r²SCAN", "program": "our DFT code", "energy_above_hull_meV_per_atom": 7, "magnetic_order": "none"}, "notes_on_the_results": {"notes": ["At Sc2, a coarser mesh of k-points changes the gradient by 6%.", "At Sc3, a coarser mesh of k-points changes the gradient by 5%.", "At Ni, Rh1 and Rh2, a coarser mesh of k-points may change the gradient by up to a quarter, or by 0.04 × 10²¹ V/m² where it is small."]}, "run_times": {"this_property": ["Our DFT code, r²SCAN single point with electric field gradients (10 atoms, 2,592 k-points): 19 s on 16 vCPUs (AMD EPYC).", "Our DFT code, r²SCAN single point with electric field gradients (10 atoms, 1,176 k-points): 32 s on 4 vCPUs (AMD EPYC).", "Together these used 7.2 vCPU-minutes."]}}